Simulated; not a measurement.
{"formula": "TiPd2Pt5", "space_group": "Pbam", "property": "orbital make-up of the electronic states", "method": {"name": "r²SCAN, with Löwdin's projections of the states", "program": "our DFT code", "known_error": "In our tests on 61 crystals, our DFT code and VASP agreed within 0.05 eV on a centre and 1 point on a share nine times in ten, but another choice of orbitals often changes a share by 10 to 60% of itself, and typically moves a centre by 0.1 eV, or by 0.3 for an early metal's d and 0.7 for a metal's p."}, "notes": ["Our DFT code projects the states on free atoms' orbitals, made orthogonal by Löwdin's method, and our own script averages over energy, so counts and shares are approximate.", "A shell's centre is the mean energy of the middle 80% of its filled states, over all its element's atoms, and its marks are the means around their 10% and 90% points. Its count includes its share of the bonds, so a formally empty shell has one too.", "Energies are from the Fermi level, and states are counted down to −12 eV, or −17 for Ti 3d. A shell may have gaps between its marks, so its centre is a mean and needn't be a level. Weight in a distant band can pull a mark far out, and the centre too.", "Densities of states are of both spins, and are converged to about 5%, except beside narrow peaks and in dips. Those at the Fermi level are averaged over about 0.1 eV, so beside a steep edge they take in its tail.", "The rest of the states lies in shells that aren't named, such as most elements' outer s, or in no orbital, as between the atoms. Most metals' empty p shells aren't projected on, so their neighbours' counts and shares take in part of that weight.", "These states are calculated without spin–orbit coupling, which would split Pt 5d."], "structure": {"cell": {"a": 5.524, "b": 11.169, "c": 3.914}, "sites": [["Ti", "2a", 0, 0, 0], ["Pd", "4h", 0.2473, 0.1237, 0.5], ["Pt", "2c", 0, 0.5, 0], ["Pt", "4g", 0.0048, 0.7582, 0], ["Pt", "4h", 0.248, 0.88, 0.5]], "relaxed_in": "r²SCAN", "starting_structure": "a calculated one from the Alexandria database"}, "values": {"filled_shells": {"Ti 3d": {"electrons_per_atom": 2.7, "centre_eV": -2.93, "lower_mark_eV": -5.7, "upper_mark_eV": -0.7}, "Pd 4d": {"electrons_per_atom": 9.2, "centre_eV": -3.13, "lower_mark_eV": -5.6, "upper_mark_eV": -0.8}, "Pt 5d": {"electrons_per_atom": 9.0, "centre_eV": -3.35, "lower_mark_eV": -5.8, "upper_mark_eV": -0.8}}, "states_at_the_fermi_level_per_eV_per_atom": 0.82, "mean_states_per_eV_per_atom_in_ranges_from_the_fermi_level": {"−1.5 to 0 eV": 1.13, "−0.3 to 0 eV": 1.03, "0 to 0.3 eV": 0.63, "0 to 1.5 eV": 0.67}, "shares_at_the_fermi_level_percent": {"Pt 5d": 62, "Pd 4d": 26, "Ti 3d": 4, "the rest": 8}, "states_at_the_fermi_level_per_eV_per_atom_of_its_element": {"Ti 3d": 0.29, "Pd 4d": 0.86, "Pt 5d": 0.8}}, "ground_state": {"method": "r²SCAN", "program": "our DFT code", "energy_above_hull_meV_per_atom": 33, "magnetic_order": "none"}, "notes_on_the_results": {"notes": ["Within 1.5 eV of the Fermi level the density of states, per eV and atom and averaged over about 0.1 eV, is highest (1.32) at the lower end of that range. Within 1.5 eV of the Fermi level it is lowest (0.43) at +0.50 eV."]}, "run_times": {"this_property": ["Our DFT code, r²SCAN single point with density of states (16 atoms, 252 k-points, 1,224-point k-mesh for the density of states): 1.9 min on 16 vCPUs (Intel Xeon)."]}}